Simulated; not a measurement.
{"film": "amorphous In–Ga–Zn oxide (In:Ga:Zn = 1:4:1)", "defect": "an oxygen vacancy", "method": "Plane-wave PAW DFT in VASP 6.6.1, with the potentials In_d, Ga_d_GW, Zn, O and H, at 450 eV, in a periodic amorphous cell of about 72 metal atoms, made self-consistent at the one k-point (¼, ¼, ¼). Each run begins with a rough one in PBEsol, which in a charged cell gives a BRMIX warning, as it starts from neutral atoms. Every run is a single point at a structure that r²SCAN relaxed in our DFT code, in a cell that a learned potential had quenched. A defect's structure is a minimum from a search about one site. It needn't be the lowest there, nor its charge the stable one. The cell has one defect for about 100 O, and a uniform background cancels any charge. Its O are matched to the perfect film's by the least movement, which also names any vacant site, and a distance from the defect is from the nearest of that site and its H. The O K edge is the absorption of X-rays by one O's 1s electron, in the dipole approximation, as the mean of three polarisations. The cell is made self-consistent, without spin, with a whole 1s electron or half of one taken from that O and from the cell, in the meta-GGA r²SCAN or LAK. With that density held, the empty levels are found at four special k-points. A line's energy is its level, plus the cost in total energy of the whole hole in the same functional, plus one constant for each method, which puts crystalline ZnO's highest peak at 537.6 eV, the median of seven published spectra, which span 1.1 eV. Lines are Gaussians, 1 eV wide at half height, and there are no vibrations or excitations of a second electron. Everything is for 528 to 548 eV. The edge is where the cross-section first reaches 0.25 Mb, the mean energy is weighted by it, and a peak is a maximum that stands out by 3% of the highest. An initial-state shift is the depth of r²SCAN's 1s level with no hole, less the mean in the perfect cell. For that, the levels of the half of the atoms that lie furthest from the defect are aligned with the perfect cell's. The O is the hydroxyl's, or at a vacancy the one within 4 Å whose level the vacancy changes most, up or down. It's compared with the O at the same site of the perfect film. A film's spectrum would be the mean over all its O. The initial-state shifts aren't corrected for the charged defect's periodic images or background. In, Ga and Zn count as bonded to O within 2.65, 2.35 and 2.5 Å, and to H within 2.45, 2.2 and 2.25, and H to O within 1.3.", "film's_making": "The film is modelled by 8 cubic, periodic and stoichiometric cells of 174 atoms, with no surface and no hydrogen of their own. A learned potential cooled each from a melt, at 10 K/ps from 1,900 to 700 K, at no pressure. r²SCAN relaxed the cells to zero pressure, though a cube keeps a shear stress of about 1 GPa, and aged them: it put a vacancy (neutral, and +2) or a proton at each O, or a hydride beside each metal atom, relaxed, undid that and relaxed again, and kept any form that was over 0.04 eV lower with no O–O or metal–metal bond. A wider search can still find lower ones. A sputtered or ALD film isn't made so, and its structure may differ.", "known_errors": "At three sites in r²SCAN with a whole hole, a 3×3×3 mesh in place of the four k-points changed the cross-section by 1% on average, and moved the edge and peaks by at most 0.1 eV, though a faint peak can come or go. No larger cell was tried, and no second code has repeated a spectrum.", "lab_check": "Six measured peaks of crystalline β-Ga₂O₃, In₂O₃ and Mg(OH)₂ were compared with our nearest ones. On the scale that we had fixed beforehand, from the highest peaks of ZnO and MgO, r²SCAN's with a whole hole were 1.0 eV off on average, or 30% of the peaks' spacing, which misses our bar of 15%. That matched different peaks of MgO, so after seeing the spectra we set the scale here on ZnO alone. On it the miss is 0.5 eV (15%) with a whole hole in either functional, which is no fresh test. Half a hole does as well on the oxides, but gives no separate first peak in the hydroxide. The heights weren't checked, and we found no measured spectrum of a film like these or of a defect.", "series": "O K edges: oxygen vacancies in amorphous In–Ga–Zn oxide (In:Ga:Zn = 1:4:1)", "cell": {"name": "cell 5, site 144, from a later search", "atoms_with_no_defect": "In12 Ga48 Zn12 O102", "side_Å": 12.86, "film's_density_g/cm³": 5.53}, "charge": "+2", "metals_about_the_vacant_site_in_the_perfect_film": "InGaZn", "atoms_within_4_Å_of_the_defect_or_described_below,_by_their_numbers_in_this_cell,_xyz_in_Å": "the vacant site: 0.00 0.00 0.00; Ga 17: -2.02 -1.27 0.17; Zn 62: 0.04 0.98 2.36; In 7: 2.36 -0.45 -1.00; O 143: 1.84 1.56 -1.13; O 138: 1.35 -0.34 2.30; O 154: -0.90 -2.20 1.26; O 107: -2.53 0.30 0.88; O 166: -0.82 2.61 -0.42; Ga 21: 0.25 2.13 -1.85; O 142: 1.79 -2.23 0.14; Ga 33: 0.96 -2.05 1.84; O 144: -0.48 0.84 -2.86; O 117: 1.29 -1.48 -2.48; Ga 20: -2.51 2.03 -0.03; O 108: -2.40 -1.74 -1.50; O 89: 0.78 2.63 1.93; O 141: 3.45 0.39 0.63; Zn 68: -2.34 0.19 -2.90; O 109: -3.28 1.10 -1.54; O 160: -1.45 0.77 3.45; Zn 71: 0.20 -0.65 -3.80", "O": "atom 107", "is": "the most changed O within 4 Å", "neighbours_(and_how_many_O_each_metal_has)": "Ga at 1.80 Å (3 O), Ga at 1.95 Å (5 O), Zn at 1.95 Å (4 O)", "from_the_defect_Å": 2.7, "in_the_perfect_film": "Ga at 1.87 Å (4 O), Zn at 1.89 Å (4 O), Ga at 1.90 Å (5 O)", "moved_from_there_Å": 0.14, "initial-state_shift_in_r²SCAN_eV": 0.8, "of_which_the_change_from_the_perfect_film_eV": 0.85, "absorption_in_the_perfect_film": {"cross-section_in_Mb_at_every_0.5_eV_from_528_eV": {"r²SCAN, whole hole": "0.00 0.00 0.00 0.00 0.00 0.00 0.01 0.03 0.08 0.18 0.43 0.85 1.24 1.42 1.20 0.88 0.76 0.77 0.69 0.62 0.61 0.62 0.59 0.57 0.55 0.53 0.51 0.47 0.43 0.40 0.41 0.44 0.42 0.40 0.42 0.41 0.42 0.42 0.42 0.41 0.40", "r²SCAN, half a hole": "0.00 0.00 0.00 0.00 0.00 0.01 0.02 0.05 0.09 0.19 0.35 0.56 0.85 1.18 1.27 1.14 1.07 0.99 0.88 0.80 0.79 0.80 0.77 0.73 0.71 0.68 0.62 0.56 0.52 0.50 0.53 0.52 0.47 0.48 0.49 0.49 0.49 0.49 0.48 0.47 0.45", "LAK, whole hole": "0.00 0.00 0.00 0.00 0.00 0.00 0.01 0.04 0.10 0.21 0.50 0.92 1.26 1.33 1.10 0.83 0.75 0.75 0.66 0.60 0.60 0.59 0.56 0.54 0.52 0.50 0.48 0.44 0.42 0.40 0.40 0.43 0.41 0.39 0.41 0.41 0.41 0.41 0.41 0.40 0.39"}, "peaks_in_eV_(and_Mb)": {"r²SCAN, whole hole": "534.4 (1.42), 543.6 (0.44)", "r²SCAN, half a hole": "534.8 (1.28)", "LAK, whole hole": "534.3 (1.35)"}, "edge_eV": {"r²SCAN, whole hole": 532.69, "r²SCAN, half a hole": 532.72, "LAK, whole hole": 532.6}, "mean_energy_eV": {"r²SCAN, whole hole": 538.86, "r²SCAN, half a hole": 539.22, "LAK, whole hole": 538.8}}, "absorption_with_the_defect": {"cross-section_in_Mb_at_every_0.5_eV_from_528_eV": {"r²SCAN, whole hole": "0.00 0.00 0.00 0.00 0.00 0.01 0.09 0.32 0.37 0.43 0.85 1.06 0.84 0.74 0.87 0.88 0.66 0.56 0.61 0.64 0.66 0.67 0.69 0.69 0.63 0.57 0.52 0.45 0.40 0.37 0.36 0.36 0.37 0.39 0.39 0.39 0.40 0.43 0.47 0.48 0.46", "r²SCAN, half a hole": "0.00 0.00 0.00 0.00 0.00 0.01 0.06 0.21 0.36 0.47 0.77 0.99 0.82 0.79 0.94 0.96 0.82 0.78 0.76 0.75 0.74 0.75 0.84 0.88 0.82 0.78 0.68 0.56 0.49 0.47 0.45 0.44 0.45 0.43 0.43 0.44 0.48 0.52 0.55 0.54 0.51", "LAK, whole hole": "0.00 0.00 0.00 0.00 0.00 0.03 0.18 0.37 0.34 0.59 0.91 0.82 0.70 0.73 0.88 0.86 0.65 0.57 0.61 0.62 0.63 0.65 0.65 0.64 0.58 0.54 0.49 0.42 0.39 0.37 0.36 0.36 0.37 0.39 0.39 0.39 0.40 0.43 0.46 0.46 0.43"}, "peaks_in_eV_(and_Mb)": {"r²SCAN, whole hole": "531.8 (0.39), 533.4 (1.07), 535.2 (0.91), 539.3 (0.70)", "r²SCAN, half a hole": "533.5 (0.99), 535.3 (0.98), 539.4 (0.88), 547.1 (0.55)", "LAK, whole hole": "531.5 (0.38), 533.1 (0.92), 535.2 (0.91), 539.0 (0.65), 547.2 (0.47)"}, "edge_eV": {"r²SCAN, whole hole": 531.34, "r²SCAN, half a hole": 531.61, "LAK, whole hole": 531.13}, "mean_energy_eV": {"r²SCAN, whole hole": 538.71, "r²SCAN, half a hole": 539.01, "LAK, whole hole": 538.65}}, "change_from_the_perfect_film_eV": {"edge": {"r²SCAN, whole hole": -1.35, "r²SCAN, half a hole": -1.1, "LAK, whole hole": -1.46}, "mean energy": {"r²SCAN, whole hole": -0.15, "r²SCAN, half a hole": -0.22, "LAK, whole hole": -0.15}}, "run_times": ["r²SCAN ground state, with core levels and field gradients, in VASP, 2 runs (173 to 174 atoms): 490 to 795 s each on 16 vCPUs (Intel Xeon).", "r²SCAN single point with a core hole, and its absorption at that density, in VASP, 2 runs (173 to 174 atoms): 1,362 to 1,864 s each on 16 vCPUs (AMD EPYC, Intel Xeon).", "r²SCAN single point with half a core hole, and its absorption at that density, in VASP, 2 runs (173 to 174 atoms): 1,837 to 2,358 s each on 16 vCPUs (AMD EPYC, Intel Xeon).", "LAK single point with a core hole, and its absorption at that density, in VASP, 2 runs (173 to 174 atoms): 2,714 to 3,081 s each on 16 vCPUs (AMD EPYC, Intel Xeon).", "LAK ground state, with core levels and field gradients, in VASP, 2 runs (173 to 174 atoms): 703 to 801 s each on 16 vCPUs (Intel Xeon)."]}